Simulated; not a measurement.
{"formula": "AgAl3As2Te2", "space_group": "P-4m2", "property": "point defect", "of": {"defect": "Ni on Al's site", "site": ["Al", "1d", 0, 0, 0.5]}, "method": {"name": "r²SCAN+rVV10 supercell at one k-point, searched from several starting structures in PBEsol, corrected for its size, and set against HSE06's band edges", "program": "VASP 6.6.1, with our DFT code for the band edges and the permittivity, and pydefect 0.10.1 for the correction", "known_error": "Twenty-nine levels of Ti to Cu, nearly all in tetrahedral semiconductors, were 0.2 eV from measured ones on average, but both in gaps of over 3.5 eV were 0.8 too high; formation energies were 0.5 eV off for Schottky and Frenkel pairs, nearly all in halides, and a like calculation of neutral oxygen vacancies was 0.8 eV off."}, "notes": ["Where Ni has a partly filled d or f shell, its levels are less sure, since r²SCAN misplaces such a shell.", "Only the nearest neighbours are listed, so longer bonds may be left out.", "The remaining notes are on the crystal's structure and ground state.", "r²SCAN+rVV10 puts Cu's and Ag's filled d levels too high, so such a compound's gap is typically 0.6 to 1.1 eV too narrow, and can close."], "caution": "Some of these results are doubtful; see the notes after them.", "values": {"host_band_gap_eV": 1.53, "stable_charges": [0, -1, -2], "further_charges_may_be_stable": true, "transition_levels": [{"charges": "0/-1", "above_valence_band_eV": null, "below_conduction_band_eV": null}, {"charges": "-1/-2", "above_valence_band_eV": 1.15, "below_conduction_band_eV": 0.38}], "formation_energy_with_fermi_level_at_valence_band_top_eV": {"0": null, "-1": 1.77, "-2": 2.92, "-3": 4.94}, "formation_energy_with_fermi_level_in_mid_gap_eV": 1.01, "growth_for_these_energies": {"favours_the_defect": "most", "chemical_potentials_from_elements_at_0_K_eV": {"Ni": -0.38, "Al": -0.96}, "in_equilibrium_with": ["the phases into which the crystal would decompose, in its place", "solid AlAs from the Materials Project", "solid NiAl from the Materials Project", "solid NiAs₂ from the Materials Project"]}, "unpaired_electrons": {"-1": 2, "-2": 1}, "capture_of_a_carrier": {"charge_before": -2, "captures": "hole", "zero_phonon_line_eV": 1.15, "relaxation_energy_eV": 0.16, "mean_phonon_energy_meV": 25, "huang_rhys_factor": 6.6, "classical_barrier_to_nonradiative_capture_eV": 1.52, "emission_peak_if_radiative_eV": 0.99, "emission_width_at_300_K_eV": 0.22}}, "structure": {"cell": {"a": 4.123, "c": 12.369}, "sites": [["Ag", "1a", 0, 0, 0], ["Al", "1d", 0, 0, 0.5], ["Al", "2f", 0.5, 0.5, 0.2775], ["As", "2g", 0, 0.5, 0.3886], ["Te", "2g", 0, 0.5, 0.8522]], "relaxed_in": "r²SCAN+rVV10", "starting_structure": "a calculated one, made by putting other elements into a structure from the Materials Project or the Crystallography Open Database and relaxing it with the learned potential PET-OMat"}, "ground_state": {"method": "r²SCAN+rVV10", "program": "our DFT code", "energy_above_hull_meV_per_atom": 32, "magnetic_order": "none"}, "notes_on_the_results": {"notes": ["Charges from +1 to −3 were calculated, in a supercell of 64 atoms whose images lie 11.7 Å apart. There, at one mean-value k-point, away from Γ, VASP relaxed 23 defect structures with PBEsol, and then, with r²SCAN+rVV10, the best at each charge that the defect held. A relaxation stops, often at its first step in the second functional, once it is predicted to gain under 4 meV more in the first or 8 meV in the second, and that gain is counted. One that runs out of steps may have up to 50 meV left. The size correction (after Kumagai and Oba) uses a static permittivity of 9.8. Of two sites it is on the one that is lowest at a charge of −1, by 0.05 eV in PBEsol. Its other charges were started only there, and on another site its levels may differ.", "Aligned by the mean electrostatic potential, HSE06's valence-band top lies 0.30 eV below r²SCAN+rVV10's, and its conduction-band bottom 0.13 eV above r²SCAN+rVV10's, whose gap is 1.10 eV with the supercell's settings. These values leave out spin–orbit coupling, which narrows the ground state's gap by 0.03 eV. Unless it is said below, a deep level stays put while those edges move, so its depth changes by that edge's shift.", "The level (0/−1) isn't given: a further hole may well be held like the one before it, but this method can't show how deeply. It isn't known whether the defect can turn positive.", "At a charge of −1, with two unpaired electrons and 75% of the atoms' spin on one Ni, it has 4 As at 2.36 to 2.40 Å, where Al had 4 As at 2.48 Å. At a charge of −2, with one unpaired electron and 86% of the atoms' spin on one Ni, it has 4 As at 2.36 Å, where Al had 4 As at 2.48 Å.", "These energies put the crystal 32 meV per atom above its competing phases of other formulas, so it is taken as level with them, which narrows the chemical potentials' range or fixes them.", "At a charge of −2 the defect can capture a hole from the valence-band top, which frees 1.15 eV. The atoms then move, by 2.1 amu^½ Å in mass-weighted distance, and give 0.16 eV to phonons, so the emission peaks at 0.99 eV. Of that relaxation, 0.04 eV is the correction for the cell's size, mostly for the ions' polarisation beyond it. The motion and its forces are only those within the cell. By the forces that set off that motion, the phonons' mean energy is 25 meV, and so the Huang–Rhys factor is 6.6. That makes the band 0.15 eV wide at half its height in the cold, and 0.22 eV at 300 K. The two states' parabolas cross 1.5 eV up, which is the classical barrier to capture without light. Any error in HSE06's gap passes into these energies. Stiff modes rule the phonons' mean energy, so the Huang–Rhys factor is a lower bound. This isn't the light of a transition within Ni's own d or f shells, which wasn't calculated. In our tests in GaN, this method's emission peaks were 0.15 to 0.9 eV too low.", "These numbers aren't settled, and are only for information. With the Fermi level at the valence-band top, the formation energy came out at 2.27 eV at a charge of +1 and 1.68 eV or less at 0. A bound isn't a run's energy, but that of the next charge with a weakly bound carrier added.", "With the Fermi level less than 0.07 eV below the conduction-band bottom its energy is below zero, so it would form until it had pushed the Fermi level back."]}, "run_times": {"this_property": ["Our DFT code, r²SCAN single point, 2 runs (8 atoms): 10 s (50 k-points) and 10 s (243 k-points) on 4 vCPUs.", "Our DFT code, r²SCAN single point with band energies, 2 runs (8 atoms, 50 k-points): 9 s (bands at 10 k-points) and 12 s (bands at 42 k-points) on 4 vCPUs (AMD EPYC).", "Our DFT code, HSE06 single point with band energies (8 atoms, 147 k-points, bands at 3 k-points): 1.8 min on 16 vCPUs (AMD EPYC).", "Our DFT code, r²SCAN single point with band energies (8 atoms, 147 k-points, bands at 4 k-points): 8 s on 4 vCPUs (AMD EPYC).", "Our DFT code, r²SCAN DFPT Γ-point phonons, permittivity and Born charges with their ground state (8 atoms, 128 k-points, 432-point k-mesh for the density and further k-points of its own for the field's response): 54 s on 16 vCPUs (AMD EPYC).", "pydefect, finite-size charge corrections, 25 runs: 2 to 3 s each on 4 vCPUs (AMD EPYC), summing to 54 s.", "Its runs, timed or not, include those on the perfect crystal, and any on an element, but not those behind its hull of competing phases."]}}